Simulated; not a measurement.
{"formula": "Rb2SrPaS4", "space_group": "P2/m", "property": "magnetic ground state among collinear orders", "method": {"name": "r²SCAN+rVV10", "program": "dft", "known_error": "On compounds of Ce, Yb and the actinides in our tests, it told rightly whether a magnet has a net moment or is an antiferromagnet in 29 of 41, and gave moments to 30 of 43 that have no magnetic order. Its competing phases and elements may have used any of our builds. Put on one zero, their energies agreed within 0.13 meV per atom in nine of ten, but about one magnetic run in fifty ended in another state."}, "notes": ["The moments are spins alone, and a site's is that within a sphere whose radius is about 0.4 of its atom's shortest bond.", "The values with spin–orbit coupling rest on a further run, with no atom moved and the spins started along c. All the others leave it out.", "Few compounds of Pa have been made, so a missing competing phase is likelier than usual.", "A partly filled 5f shell has several states in r²SCAN, and a calculation can end in one that is up to 0.1 eV per atom above the lowest, with another gap and another ranking of the magnetic orders.", "The moments on protactinium are the spins alone, without the orbital moment, which opposes the spin and is usually as large or larger. The real moments on protactinium, and their order, may be quite different, or they may vanish.", "r²SCAN puts the filled 5f levels of protactinium too high and the empty ones too low, so the real gap may be much wider than r²SCAN's.", "With spin–orbit coupling a gap in r²SCAN+rVV10 is usually too narrow, so it needn't be nearer the real one than the gap without."], "caution": "Some of these results are doubtful; see the notes after them.", "structure": {"cell": {"a": 7.355, "b": 4.233, "c": 7.968, "beta": 107.75}, "sites": [["Rb", "1a", 0, 0, 0], ["Rb", "1e", 0.5, 0.5, 0], ["Sr", "1f", 0, 0.5, 0.5], ["Pa", "1g", 0.5, 0, 0.5], ["S", "2m", 0.2592, 0, 0.6995], ["S", "2n", 0.2864, 0.5, 0.3032]], "relaxed_in": "r²SCAN+rVV10", "starting_structure": "a calculated one from the Alexandria database"}, "values": {"magnetic_order": "ferromagnetic", "kind_of_order_is_decided_in_this_method": false, "net_moment_μB_per_formula_unit": 1.0, "magnetisation_T": 0.049, "site_moments_μB": {"Pa": 0.93}, "with_spin_orbit": {"sizes_of_spin_moments_μB": {"Pa": 0.85}, "net_spin_moment_μB_per_formula_unit": 0.93}, "without_it_on_the_same_k_points": {"sizes_of_spin_moments_μB": {"Pa": 0.93}, "net_spin_moment_μB_per_formula_unit": 1.0}, "list_of_orders": [{"order": "spins opposed in all of the Pa–Pa pairs at 4.19 Å, none at 7.38 Å and none at 7.97 Å", "energy_meV_per_magnetic_atom": -131}, {"order": "spins opposed in all of the Pa–Pa pairs at 4.19 Å, none at 7.38 Å and all at 7.97 Å", "energy_meV_per_magnetic_atom": -130}, {"order": "spins opposed in all of the Pa–Pa pairs at 4.19 Å, all at 7.38 Å and all at 7.97 Å", "energy_meV_per_magnetic_atom": -130}, {"order": "spins opposed in all of the Pa–Pa pairs at 4.19 Å, all at 7.38 Å and none at 7.97 Å", "energy_meV_per_magnetic_atom": -130}, {"order": "parallel spins", "energy_meV_per_magnetic_atom": 0}]}, "ground_state": {"method": "r²SCAN+rVV10", "program": "dft", "energy_above_hull_meV_per_atom": 0}, "notes_on_the_results": {"notes": ["By their coarse meshes of k-points, the list's energies can be several meV off.", "The magnetic order is undecided, since the lowest states are too close to rank with confidence. One of them has opposed spins and no net moment, and the values are for another.", "No state is clearly lower than this one, of those found from nine collinear starts. The list's distances and energies, per Pa, are from rougher runs with fewer k-points, on the structure relaxed from parallel spins. With the two compared states relaxed and with the full k-points, the best other state lies 0.3 meV per Pa lower. That is so slight that parallel spins are shown by convention. The list leaves out further states, from +13.6 up. In the list, the state at 0 is a metal.", "The rougher runs and the final ones disagree by far more than their k-points explain, so they probably reached different fillings of the orbitals. So the differences from parallel spins in the list aren't couplings of the spins, and the order is in doubt."]}}